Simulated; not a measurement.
{"formula": "Pd4BiSe", "space_group": "Imma", "property": "electric field gradients and quadrupole couplings", "method": {"name": "r²SCAN", "program": "dft", "known_error": "In our tests on 74 crystals, 83 quadrupole couplings of various elements lay typically 10% from the measured ones, and within 25% four times in five, though small ones can be far off."}, "notes": ["The gradients are for atoms at rest. Vzz is the tensor's principal value of largest size. A coupling is the size of eQVzz/h, for the isotope's tabulated quadrupole moment Q (Stone, IAEA, INDC(NDS)-0833, 2021, and for Bi arXiv:2503.19488). A site's number counts its element's sites in the structure's order. The gradients are calculated with harder PAW data than usual, which can change the gradients at elements other than Bi by about a tenth.", "Spin–orbit coupling is left out, which can move the gradients at and beside Bi. In our tests it moved some heavy elements' by next to nothing, and Bi's in Bi₂Se₃ by over half."], "caution": "Some of these results are doubtful; see the notes after them.", "structure": {"cell": {"a": 4.612, "b": 16.048, "c": 5.79}, "sites": [["Pd", "8h", 0, 0.0795, 0.3913], ["Pd", "8h", 0, 0.1552, 0.8938], ["Bi", "4e", 0, 0.25, 0.4809], ["Se", "4a", 0, 0, 0]], "relaxed_in": "r²SCAN", "starting_structure": "a calculated one from the Alexandria database"}, "values": {"sites": {"Pd1": {"Vzz_1e21_V_per_m2": null}, "Pd2": {"Vzz_1e21_V_per_m2": null}, "Bi": {"Vzz_1e21_V_per_m2": -30.4, "asymmetry": 0.74, "Vzz_axis": "along b (towards a neighbouring Pd)", "isotope": "209Bi", "quadrupole_coupling_size_MHz": 311, "highest_NQR_line_MHz": 49.4}, "Se": {"Vzz_1e21_V_per_m2": -12.8, "asymmetry": 0.02}}}, "ground_state": {"method": "r²SCAN", "program": "dft", "energy_above_hull_meV_per_atom": 75, "magnetic_order": "none"}, "notes_on_the_results": {"notes": ["In 10²¹ V/m², Vzz comes out as +3.77 (asymmetry 0.28) at Pd1 and +1.75 (asymmetry 0.44) at Pd2. That isn't given as a value, since it's what is left of large parts that cancel, on which our codes have disagreed.", "By Löwdin's projections, Bi's p orbital along the axis of Vzz holds 1.12 electrons, and the two across it 0.99 each on average. These counts move charge from anions to cations, so they compare only between sites with like neighbours, and to about 0.03 electron. In our tests an imbalance of under 0.2 electron followed the gradient poorly.", "At Se, a coarser mesh of k-points may change the gradient by up to a quarter, or by 0.04 × 10²¹ V/m² where it is small."]}, "run_times": {"this_property": ["r²SCAN single point with electric field gradients (12 atoms, 972 k-points, 800 eV cutoff): 64 s on 16 vCPUs (Intel Xeon).", "r²SCAN single point with electric field gradients (12 atoms, 405 k-points, 800 eV cutoff): 2.5 min on 4 vCPUs (Intel Xeon).", "r²SCAN single point (12 atoms, 405 k-points): 80 s on 4 vCPUs (Intel Xeon).", "Together these used 32 vCPU-minutes."]}}